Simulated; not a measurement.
{"formula": "EuGdAgTe3", "space_group": "P2_1/m", "property": "band gap", "method": {"name": "HSE06, without phonons or spin–orbit coupling", "program": "our DFT code", "known_error": "In our tests on three rock-salt chalcogenides of divalent europium, HSE06's gap was 1 to 1.5 eV narrower than the measured one, and we have no test on its other compounds."}, "notes": ["The least direct gap is taken within one spin.", "With divalent europium this gap depends on the code: VASP's is usually about 0.3 eV narrower than our DFT code's.", "Spin–orbit coupling, which is left out, may narrow this gap.", "In our tests on 257 tellurides, it took 0.2 eV off the gap in the median, and up to 0.6.", "HSE06's band edges were sought on its k-mesh, at points where the ground state's bands lie at or near their edges, and where its own levels pointed to a narrower gap. So a place that symmetry doesn't fix is usually taken from those bands, and is only rough.", "HSE06 with spin–orbit coupling isn't set up here for magnets.", "Coordinates of k are in the reciprocal axes of the conventional cell.", "The remaining notes are on the crystal's structure and ground state.", "r²SCAN can make the volume of a compound of divalent Eu 5% too small."], "caution": "The crystal's structure or ground state is in some doubt; see the notes after the results.", "values": {"band_gap_eV": 0.73, "gap_type": "indirect", "valence_top_at": "Γ", "conduction_bottom_at": "zone-boundary point k = (0, 0, 0.5)", "least_direct_gap_eV": 0.82, "least_direct_gap_at": "near k = (0.02, 0, −0.32)", "band_gap_with_spin_orbit_eV": null}, "structure": {"cell": {"a": 8.833, "b": 4.377, "c": 9.845, "beta": 103.64}, "sites": [["Ag", "2e", 0.0824, 0.25, 0.0808], ["Eu", "2e", 0.1926, 0.25, 0.7477], ["Gd", "2e", 0.677, 0.25, 0.6679], ["Te", "2e", 0.0883, 0.25, 0.3692], ["Te", "2e", 0.5717, 0.25, 0.3409], ["Te", "2e", 0.7399, 0.25, 0.9884]], "relaxed_in": "r²SCAN+rVV10", "starting_structure": "a calculated one from the Open Quantum Materials Database"}, "ground_state": {"method": "r²SCAN+rVV10", "program": "our DFT code", "energy_above_hull_meV_per_atom": 0, "band_gap_eV": 0.0, "band_gap_with_spin_orbit_eV": 0.0, "magnetic_order": "ferromagnetic", "kind_of_order_is_decided_in_this_method": false}, "notes_on_the_results": {"notes": ["Both edges belong to the majority spin.", "The structure was relaxed as a metal's, since r²SCAN+rVV10 leaves it no gap.", "The remaining notes are on the crystal's structure and ground state.", "The crystal's relaxation moved far from the starting structure.", "The magnetic order is undecided, since the lowest states are too close to rank with confidence.", "r²SCAN puts europium's filled 4f states too high, which often closes a gap, and then makes its magnetic order unreliable. In that functional the crystal's electrons nearly fill whole bands, so the real one may well be a semiconductor.", "Spin–orbit coupling takes the ground state's density of states at the Fermi level from 0.15 to 0.00 per eV per atom.", "r²SCAN+rVV10 can choose the wrong magnetic order in a metal."]}, "run_times": {"this_property": ["Our DFT code, HSE06 single point with band energies, 3 runs (12 atoms, 48 k-points, spin-polarised): from 1.8 min (bands at 5 k-points) to 2.5 min (bands at 7 k-points) on 16 vCPUs (Intel Xeon), summing to 6.5 min.", "Our DFT code, HSE06 single point with band energies (12 atoms, 48 k-points, bands at 7 k-points, spin-polarised): 2.2 min on 32 vCPUs (Intel Xeon).", "Our DFT code, PBEsol+U single point, 2 runs (12 atoms, 8 k-points, spin-polarised): 17 s each on 4 vCPUs (Intel Xeon).", "Our DFT code, PBEsol+U search for the lowest filling of the orbitals (12 atoms, 8 k-points, spin-polarised, light settings): 29 s on 4 vCPUs (Intel Xeon).", "Together these used 3.0 vCPU-hours."]}}